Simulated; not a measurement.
{"formula": "PdSbF6", "space_group": "Fm-3m", "property": "orbital make-up of the electronic states", "method": {"name": "r²SCAN, with Löwdin's projections of the states", "program": "our DFT code", "known_error": "In our tests on 61 crystals, our DFT code and VASP agreed within 0.05 eV on a centre and 1 point on a share nine times in ten, but another choice of orbitals often changes a share by 10 to 60% of itself, and typically moves a centre by 0.1 eV, or by 0.3 for an early metal's d and 0.7 for a metal's p."}, "notes": ["Our DFT code projects the states on free atoms' orbitals, made orthogonal by Löwdin's method, and our own script averages over energy, so counts and shares are approximate.", "A shell's centre is the mean energy of the middle 80% of its filled states, over all its element's atoms, and its marks are the means around their 10% and 90% points. Its count includes its share of the bonds, so a formally empty shell has one too.", "What a shell has below the lowest energy that is counted, as in the 2s bands of N, O and F, is left out, so its count can be short.", "Energies are from the Fermi level, and states are counted down to −12 eV, or −17 for Sb 5s. A shell may have gaps between its marks, so its centre is a mean and needn't be a level. Weight in a distant band can pull a mark far out, and the centre too.", "Densities of states are of both spins, and are converged to about 5%, except beside narrow peaks and in dips. Those at the Fermi level are averaged over about 0.1 eV, so beside a steep edge they take in its tail.", "The rest of the states lies in shells that aren't named, such as most elements' outer s, or in no orbital, as between the atoms. Most metals' empty p shells aren't projected on, so their neighbours' counts and shares take in part of that weight.", "These states are calculated without spin–orbit coupling, which would split Sb 5p.", "The remaining notes are on the crystal's structure and ground state.", "Without a U, r²SCAN can turn an insulating oxide or halide with moments into a metal.", "r²SCAN can give a metal moments that are too large, or that the real one lacks, and can choose the wrong order."], "values": {"filled_shells": {"Pd 4d": {"electrons_per_atom": 8.6, "centre_eV": -2.09, "lower_mark_eV": -4.8, "upper_mark_eV": -1.4}, "Sb 5s": {"electrons_per_atom": 0.9, "centre_eV": -9.5, "lower_mark_eV": -11.6, "upper_mark_eV": -0.5}, "Sb 5p": {"electrons_per_atom": 0.8, "centre_eV": -8.29, "lower_mark_eV": -8.7, "upper_mark_eV": -5.7}, "F 2p": {"electrons_per_atom": 5.6, "centre_eV": -6.21, "lower_mark_eV": -8.7, "upper_mark_eV": -5.1}}, "states_at_the_fermi_level_per_eV_per_atom": 0.14, "mean_states_per_eV_per_atom_in_ranges_from_the_fermi_level": {"−1.5 to 0 eV": 0.083, "−0.3 to 0 eV": 0.11, "0 to 0.3 eV": 0.38, "0 to 1.5 eV": 0.19}, "shares_at_the_fermi_level_percent": {"Pd 4d": 68, "F 2p": 12, "Sb 5s": 9, "Sb 5p": 1, "the rest": 10}, "states_at_the_fermi_level_per_eV_per_atom_of_its_element": {"Pd 4d": 0.75, "Sb 5s": 0.1, "Sb 5p": 0.014, "F 2p": 0.021}}, "structure": {"cell": {"a": 8.4}, "sites": [["Pd", "4a", 0, 0, 0], ["Sb", "4b", 0.5, 0.5, 0.5], ["F", "24e", 0.2678, 0, 0]], "relaxed_in": "r²SCAN", "starting_structure": "a calculated one from the Alexandria database"}, "ground_state": {"method": "r²SCAN", "program": "our DFT code", "energy_above_hull_meV_per_atom": 96, "magnetic_order": "ferromagnetic"}, "notes_on_the_results": {"notes": ["Within 1.5 eV of the Fermi level the density of states, per eV and atom and averaged over about 0.1 eV, is highest (0.45) at +0.20 eV. It stays above half of that from +0.03 to +0.38 eV. Unaveraged, it is under 0.002, as in a gap or a very light band, from about −1.61 to −1.21 eV."]}, "run_times": {"this_property": ["Our DFT code, r²SCAN single point with density of states (8 atoms, 8×8×8 k-mesh, 14×14×14 k-mesh for the density of states, spin-polarised): 15 s on 16 vCPUs (AMD EPYC)."]}}